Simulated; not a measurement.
{"formula": "PtSi3As2", "space_group": "P1", "property": "point defect", "of": {"defect": "As vacancy", "site": ["As", "1a", 0.9402, 0.5613, 0.5942]}, "method": {"name": "r²SCAN supercell at one k-point, searched from several starting structures in PBEsol, corrected for its size, and set against HSE06's band edges", "program": "VASP 6.6.1, with our DFT code for the band edges and the permittivity, and pydefect 0.10.1 for the correction"}, "caution": "Some of these results are doubtful; see the notes after them.", "values": {"host_band_gap_eV": 0.76, "stable_charges": [0, -1], "further_charges_may_be_stable": true, "transition_levels": [{"charges": "0/-1", "above_valence_band_eV": 0.4, "below_conduction_band_eV": 0.36}], "formation_energy_with_fermi_level_at_valence_band_top_eV": {"0": 2.52, "-1": 2.93}, "formation_energy_with_fermi_level_in_mid_gap_eV": 2.52, "growth_for_these_energies": {"favours_the_defect": "most", "chemical_potentials_from_elements_at_0_K_eV": {"As": -0.31}, "in_equilibrium_with": ["elemental Si", "solid PtSiAs (structure by analogy)"]}, "opposite_growth": {"chemical_potentials_from_elements_at_0_K_eV": {"As": -0.19}, "in_equilibrium_with": ["solid SiAs (structure by analogy)", "solid PtSiAs (structure by analogy)"], "adds_to_formation_energy_eV": 0.12}, "unpaired_electrons": {"0": 1, "-1": 0}, "capture_of_a_carrier": {"charge_before": -1, "captures": "hole", "zero_phonon_line_eV": 0.4, "relaxation_energy_eV": 0.17, "mean_phonon_energy_meV": 18, "huang_rhys_factor": 9.0, "classical_barrier_to_nonradiative_capture_eV": 0.08, "emission_peak_if_radiative_eV": 0.23, "emission_width_at_300_K_eV": 0.22}}, "structure": {"cell": {"a": 4.981, "b": 5.672, "c": 8.334, "alpha": 91.86, "beta": 93.25, "gamma": 108.06}, "sites": [["Pt", "1a", 0, 0, 0], ["Pt", "1a", 0.1417, 0.277, 0.428], ["Si", "1a", 0.1945, 0.7468, 0.8361], ["Si", "1a", 0.3239, 0.0518, 0.2341], ["Si", "1a", 0.4845, 0.312, 0.6563], ["Si", "1a", 0.7251, 0.6182, 0.102], ["Si", "1a", 0.8125, 0.2491, 0.1872], ["Si", "1a", 0.8188, 0.9044, 0.5021], ["As", "1a", 0.3373, 0.4081, 0.9124], ["As", "1a", 0.4394, 0.6853, 0.3144], ["As", "1a", 0.6402, 0.9866, 0.7515], ["As", "1a", 0.9402, 0.5613, 0.5942]], "relaxed_in": "r²SCAN", "starting_structure": "a calculated one from the Alexandria database"}, "ground_state": {"method": "r²SCAN", "program": "our DFT code", "energy_above_hull_meV_per_atom": 0, "magnetic_order": "none"}, "notes_on_the_results": {"notes": ["Charges from +3 to −1 were calculated, in a supercell of 48 atoms whose images lie 10.0 Å apart. There, at one mean-value k-point, away from Γ, VASP relaxed 16 defect structures with PBEsol, and then, with r²SCAN, the best at each charge that the defect held. A relaxation stops, often at its first step in the second functional, once it is predicted to gain under 4 meV more in the first or 8 meV in the second, and that gain is counted. One that runs out of steps may have up to 50 meV left. The size correction (after Kumagai and Oba) uses a static permittivity of 19 to 22 by axis. Of three sites it is on the one that is lowest at a charge of +1, by 0.12 and 0.44 eV in PBEsol. Its other charges were started only there, and on another site its levels may differ. Of the four sites that As has, only three were calculated.", "Aligned by the mean electrostatic potential, HSE06's valence-band top lies 0.18 eV below r²SCAN's, and its conduction-band bottom 0.07 eV above r²SCAN's, whose gap is 0.51 eV with the supercell's settings. These values leave out spin–orbit coupling, which hardly changes the ground state's gap. Unless it is said below, a deep level stays put while those edges move, so its depth changes by that edge's shift.", "No positive state was found to be stable in the gap (though the crossing (+1/0) lies only 0.17 eV inside the valence band).", "At a charge of 0, with one unpaired electron, its 3 nearest Si (at first 2.36 Å away) move by 0.2 to 0.5 Å inwards, and its nearest Pt (at first 2.56 Å away) moves about 0.15 Å outwards, and two Si have formed a bond of 2.65 Å. At a charge of −1, its 3 nearest Si (at first 2.36 Å away) move by 0.2 to 0.7 Å inwards, and its nearest Pt (at first 2.56 Å away) moves about 0.15 Å outwards, and two Si have formed a bond of 2.53 Å.", "At a charge of −1 the defect can capture a hole from the valence-band top, which frees 0.40 eV. The atoms then move, by 2.8 amu^½ Å in mass-weighted distance, and give 0.17 eV to phonons, so the emission peaks at 0.23 eV. By the forces that set off that motion, the phonons' mean energy is 18 meV, and so the Huang–Rhys factor is 9.0. That makes the band 0.13 eV wide at half its height in the cold, and 0.22 eV at 300 K. The two states' parabolas cross 0.08 eV up, which is the classical barrier to capture without light. Any error in HSE06's gap passes into these energies. Stiff modes rule the phonons' mean energy, so the Huang–Rhys factor is a lower bound. In our tests in GaN, this method's emission peaks were 0.15 to 0.9 eV too low.", "The charge +1 would be stable if its energy weren't taken to move with the valence-band top from r²SCAN to HSE06. In our runs HSE06 gave about two thirds of such defects a positive charge, so any level near that band may be wrong, and +1 may be stable.", "These numbers aren't settled, and are only for information. With the Fermi level at the valence-band top, the formation energy came out at 2.69 eV at a charge of +1.", "The remaining notes are on the crystal's structure and ground state.", "At its size, the gap in r²SCAN is typically 20 to 40% too narrow, by our tests, and can be under half the real one."], "on_the_method": {"known_error": "This sort of defect wasn't checked systematically, but donors' levels deeper than 0.1 eV were 0.4 eV from measured ones on average, and anion vacancies' 0.6 eV; formation energies were 0.5 eV off for Schottky and Frenkel pairs, nearly all in halides, and a like calculation of neutral oxygen vacancies was 0.8 eV off."}}, "run_times": {"this_property": ["Our DFT code, r²SCAN single point (12 atoms, 48 k-points): 9 s on 4 vCPUs (AMD EPYC).", "Our DFT code, HSE06 single point with band energies (12 atoms, 80 k-points, bands at 9 k-points): 7.0 min on 16 vCPUs (Intel Xeon).", "Our DFT code, r²SCAN single point with band energies (12 atoms, 90 k-points, bands at 4 k-points): 41 s on 4 vCPUs (Intel Xeon).", "Our DFT code, r²SCAN DFPT Γ-point phonons, permittivity and Born charges with their ground state (12 atoms, 120 k-points, further k-points of its own for the field's response): 4.0 min on 16 vCPUs (AMD EPYC).", "pydefect, finite-size charge corrections, 16 runs: 1 to 3 s each on 4 vCPUs (AMD EPYC), summing to 27 s.", "Its runs, timed or not, include those on the perfect crystal, and any on an element, but not those behind its hull of competing phases."]}}